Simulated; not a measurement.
{"formula": "K3TlPu2S6", "space_group": "C2/m", "property": "effective masses", "method": {"name": "r²SCAN+rVV10 without spin–orbit coupling or phonons, as the bare bands' conductivity masses, averaged over each edge's carriers at 300 K", "program": "The DFT code and BoltzTraP2 26.3.1", "known_error": "We have no test on magnets or on bands as narrow as its electrons', whose masses depend strongly on the functional, and whose real carriers often hop as small polarons."}, "notes": ["A carrier's mass is the harmonic mean over directions.", "The distance to the next band is the least at one k-point, among the states within 0.1 eV of the edge.", "A density-of-states mass is that of one band with both spins which would hold as many carriers.", "The moments are held in their order, which a real crystal may have lost at 300 K. Another order, even of nearly the same energy, can halve or double a heavy mass.", "Values are capped at 50 mₑ. A heavier mass is only rough, and the interpolation's noise can make it far too light.", "In reality an actinide's 5f bands are much changed by spin–orbit coupling and by correlation, which are left out, so the figures for any edge that is made of them are only a rough guide.", "Coordinates of k are in the reciprocal axes of the conventional cell.", "The remaining notes are on the crystal's structure and ground state.", "A partly filled 5f shell has several states in r²SCAN, and a calculation can end in one that is up to 0.1 eV per atom above the lowest, with another gap and another ranking of the magnetic orders.", "r²SCAN puts the filled 5f levels of plutonium too high and the empty ones too low, so the real gap may be much wider than r²SCAN's.", "r²SCAN+rVV10 can choose the wrong magnetic order, or give one to a crystal that really has none."], "caution": "Some of these results are doubtful; see the notes after them.", "values": {"electron_mass_mₑ": 13, "electron_masses_by_direction_mₑ": {"at 3° from a": 5.6, "along b": 25, "at 3° from the normal to the ab plane": "over 50"}, "electron_density_of_states_mass_mₑ": 8.8, "effective_density_of_conduction_states_at_300_K_per_cm3": 6.5e+20, "conduction_bottom_at": "Γ", "distance_to_the_next_conduction_band_of_its_spin_eV": 0.02, "distance_to_the_conduction_bottom_of_the_other_spin_eV": 1.34, "hole_mass_mₑ": 2.6, "hole_masses_by_direction_mₑ": {"at 12° from a": 1.5, "along b": 2.4, "at 12° from the normal to the ab plane": 13}, "hole_density_of_states_mass_mₑ": 3.0, "effective_density_of_valence_states_at_300_K_per_cm3": 1.3e+20, "valence_top_at": "near k = (0, 0.42, 0.5)", "distance_to_the_next_valence_band_of_its_spin_eV": 0.36, "distance_to_the_valence_top_of_the_other_spin_eV": 0.11}, "structure": {"cell": {"a": 7.243, "b": 12.593, "c": 7.558, "beta": 108.97}, "sites": [["K", "2a", 0, 0, 0], ["K", "4g", 0, 0.3493, 0], ["Tl", "2d", 0, 0.5, 0.5], ["Pu", "4h", 0, 0.1685, 0.5], ["S", "4i", 0.1943, 0, 0.7026], ["S", "8j", 0.2409, 0.1881, 0.2902]], "relaxed_in": "r²SCAN+rVV10", "starting_structure": "a calculated one from the Alexandria database"}, "ground_state": {"method": "r²SCAN+rVV10", "program": "dft", "energy_above_hull_meV_per_atom": 14, "magnetic_order": "ferromagnetic", "kind_of_order_is_decided_in_this_method": false}, "notes_on_the_results": {"notes": ["Electrons, whose edge lies at Γ: 5.63 mₑ at 3° from a, 25.3 along b and 82 at 3° from the normal to the ab plane, with a harmonic mean of 13.1. Their density-of-states mass, that of one band with both spins which would hold as many carriers as all their valleys do, is 8.80 mₑ. At the edge's own wavevector, the next band of its spin lies 0.17 eV higher. Among the states within 0.1 eV of the edge, that vertical distance falls to about 0.02 eV. The other spin's edge lies about 1.34 eV higher.", "The gap of these bands, 0.27 eV, is well under HSE06's, 0.80, so their edges may be other states than the real ones, or have other shapes.", "The remaining notes are on the crystal's structure and ground state.", "The ground state's moments on plutonium are the spins alone, without the orbital moments that spin–orbit coupling brings. The real moments on plutonium, and their order, may be quite different, or they may vanish.", "The magnetic order is undecided, since the lowest states are too close to rank with confidence."]}, "run_times": {"this_property": ["r²SCAN+rVV10 single point with band energies, 6 runs (12 atoms, 120 k-points, spin-polarised): from 45 s (bands at 55 k-points) to 2.8 min (bands at 320 k-points) on 16 vCPUs, summing to 11 min.", "BoltzTraP2, band interpolation and Boltzmann transport (12 atoms, 8 bands, 573 irreducible k-points): 8 s on 4 vCPUs (AMD EPYC).", "Together these used 2.8 vCPU-hours."]}}